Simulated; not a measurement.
{"formula": "C16H10N2OS", "space_group": "P-1", "property": "band gap under pressure", "method": {"name": "r²SCAN+rVV10, from cells of slightly less and more volume with the shape and atoms relaxed, at 0 K", "program": "dft", "known_error": "In our tests of r²SCAN on nine mostly stiff crystals without moments, the gap's dE/d ln V was on average 1.0 eV from the measured one and its dE/dP 7 meV per GPa, though a soft crystal's error per GPa can be many times that."}, "notes": ["Its molecules, chains or layers are only weakly bound to one another, so the modulus, and any slope per GPa, is rough."], "caution": "Some of these results are doubtful; see the notes after them.", "structure": {"cell": {"a": 6.679, "b": 8.544, "c": 11.229, "alpha": 99.07, "beta": 92.99, "gamma": 90.78}, "sites": [["C", "2i", 0.0187, 0.2015, 0.4662], ["C", "2i", 0.02, 0.9914, 0.1848], ["C", "2i", 0.0302, 0.7736, 0.6516], ["C", "2i", 0.0758, 0.7121, 0.4382], ["C", "2i", 0.076, 0.1377, 0.2462], ["C", "2i", 0.1356, 0.9031, 0.0893], ["C", "2i", 0.1574, 0.1016, 0.7969], ["C", "2i", 0.1681, 0.2511, 0.8713], ["C", "2i", 0.1717, 0.6617, 0.6732], ["C", "2i", 0.2175, 0.6006, 0.4596], ["C", "2i", 0.244, 0.2244, 0.2185], ["C", "2i", 0.2655, 0.5759, 0.577], ["C", "2i", 0.3125, 0.0615, 0.719], ["C", "2i", 0.3249, 0.3584, 0.8686], ["C", "2i", 0.469, 0.1688, 0.7155], ["C", "2i", 0.4754, 0.316, 0.7895], ["H", "2i", 0.035, 0.7293, 0.3465], ["H", "2i", 0.1309, 0.1157, 0.4828], ["H", "2i", 0.2105, 0.6439, 0.7649], ["H", "2i", 0.2867, 0.53, 0.3846], ["H", "2i", 0.3123, 0.947, 0.6623], ["H", "2i", 0.3313, 0.4724, 0.9269], ["H", "2i", 0.3737, 0.4878, 0.5942], ["H", "2i", 0.4022, 0.6005, 0.2128], ["H", "2i", 0.4119, 0.863, 0.3452], ["H", "2i", 0.4939, 0.8852, 0.9383], ["O", "2i", 0.3677, 0.84, 0.9609], ["N", "2i", 0.2972, 0.9533, 0.0486], ["N", "2i", 0.3732, 0.3111, 0.2049], ["S", "2i", 0.0325, 0.7137, 0.0343]], "relaxed_in": "r²SCAN+rVV10", "starting_structure": "a measured one from the Crystallography Open Database"}, "values": {"gap_slope_with_pressure_meV_per_GPa": -65.0, "gap_slope_with_log_volume_eV": 0.78, "least_direct_gap_slope_with_log_volume_eV": 0.91, "hydrostatic_bulk_modulus_GPa": 12.0}, "ground_state": {"method": "r²SCAN+rVV10", "program": "dft", "energy_above_hull_meV_per_atom": 316, "band_gap_eV": 1.81, "magnetic_order": "none"}, "notes_on_the_results": {"notes": ["With 2% less and more volume (steps of 0.02 in ln V), and the shape and atoms relaxed, the pressure changes by +0.26 and −0.22 GPa, which is a bulk modulus of 12.0 GPa. Each 1% of volume changes a by 0.13%, b by 0.44% and c by 0.49%, and the angles too.", "The r²SCAN+rVV10 gap changes by −17 meV when squeezed and by +14 meV when stretched, so dE/d ln V is 0.78 eV and dE/dP is −65.0 meV per GPa.", "The least direct gap changes by −18 meV when squeezed and by +18 meV when stretched, so its dE/d ln V is 0.91 eV and its dE/dP is −75.6 meV per GPa.", "A slope of under 1 eV in the volume is within the method's error, so even its sign is unsure.", "The remaining notes are on the crystal's structure and ground state.", "In our tests on crystals of molecules, so narrow a gap in r²SCAN+rVV10 was typically 25 to 40% narrower than HSE06's, which may itself be too narrow."]}, "run_times": {"this_property": ["r²SCAN+rVV10 relaxation in a fixed cell, 11 runs (60 atoms, 72 k-points): from 32 s (1 step) to 4.2 min (10 steps) on 16 vCPUs (Intel Xeon), summing to 25 min.", "r²SCAN+rVV10 single point with band energies, 3 runs (60 atoms, 18 k-points, bands at 51 k-points): 39 to 51 s each on 16 vCPUs (Intel Xeon), summing to 2.2 min.", "Together these used 7.2 vCPU-hours."]}}